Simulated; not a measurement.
{"fragment": "CH2CCH", "formula": "C3H3", "face": "hexagonal MoSi₂(10-11)", "about": "Part of a network of reactions for the thermal atomic layer deposition of MoSi2 on itself. The slab was cut from the crystal at rev-vdW-DF2's lattice (a = 4.612, c = 6.600 Å), and is 6.8 Å thick, with its lowest 45% of atoms held and Si outermost. In rev-vdW-DF2 it had the lowest surface energy, by only 0.7%, of 24 endings of 6 low-index faces that aren't polar, each in its smallest cell, at chemical potentials midway between those of the film's equilibria with its two neighbouring solids. In rev-vdW-DF2's tests of this slab with Cl, CO and an adatom, a finer k-mesh than the energies' moved an energy of adsorption by up to 0.02 eV (1.5%), a wider cell (where the site was the same) by 0.02 eV (1.3%), and more held layers by 0.03 eV (2.0%), where the percentages are of those energies' mean size. The solid MoSi2 of a cycle's reactions is the usual form, against which this one's static energy is +0.028 eV an atom in rev-vdW-DF2. The film is taken to be this form of the crystal, though it may grow in another, or be amorphous.", "method": "Plane-wave PAW DFT. rev-vdW-DF2 made the structures and vibrations, from starts that learned potentials proposed, and r²SCAN+rVV10, optB88-vdW and RPBE are single points on those structures. optB88-vdW is close kin to rev-vdW-DF2, so their agreement shows little, and RPBE has no dispersion, so it binds large fragments too weakly. A star marks what is adsorbed. Each fragment is alone in its cell on a clean face, where a film that grows is crowded and rough. Energies are electronic, with no zero-point energy unless they say so. The slab is Mo18Si42, with its lowest 27 atoms held, in a cell of 1.07 nm² by 22.5 Å, with a dipole correction. Its k-mesh is 2×2 shifted for structures and 3×3 for energies, which are extrapolated from a Gaussian smearing of 0.2 eV. Each energy had a search for lower electronic states. rev-vdW-DF2's also tested for a magnet, and the other methods have spin only where it found one. Free molecules and solids were relaxed in rev-vdW-DF2 too, in cells and meshes of their own, and each method has one cutoff for them and the slab. Atoms count as bonded within 1.22 times the sum of their covalent radii plus 0.1 Å, and hollows of different stacking aren't told apart. Wavenumbers are with the slab held still, so by the reduced mass the stretch of a bond to one of its atoms is too low, by up to about half where that atom is much the lighter.", "search": "The learned potential PET-MAD relaxed 112 starts, which were made by docking it at random sites. It then tried 64 changes to the lowest. Another learned potential relaxed 144 more starts. DFT relaxed 3 of the proposed structures.", "known_errors": ["Against 9 binding energies of H, O and small molecules on Ru, Rh and Ir, derived from measurements, the mean absolute error was 0.33 eV (29% of the mean size) in rev-vdW-DF2, 0.49 (43%) in r²SCAN+rVV10, 0.33 (29%) in optB88-vdW and 0.29 (25%) in RPBE. In rev-vdW-DF2, all of them were too strong. RPBE's error is mostly that of NH₃ and two alkanes, which it binds too weakly or not at all. In rev-vdW-DF2, 7 differences between them of over 0.2 eV (0.61 on average) were 25% off, and 100% had the right sign. So rev-vdW-DF2 missed our pass mark (0.2 eV and 25%, with differences under 50% off and 85% right in sign). Trends between faces are barely tested. No measured case had a halogen, a precursor or a large ligand, or was on Mo or a compound.", "A random 75 early fragments were searched again, about three times as hard and from another seed. In rev-vdW-DF2 that found a state over 0.1 eV lower (3% of a mean formation energy) in 6 of them, by at most 0.8 eV. The larger ones among them had had about 50 to 65 starts on PET-MAD, where later ones have 112."], "first_starts_that_became_something_else_on_PET-MAD": {"cyclo[CCH2CH]*": 3}, "formation_energy_eV": {"reaction": "3 CH4(g) → CH2CCH* + 4.5 H2(g)", "rev-vdW-DF2": 2.6, "r²SCAN+rVV10": 2.97, "optB88-vdW": 2.61, "RPBE": 3.78, "range": "1.18 eV, 39% of their mean size (0.37 eV without RPBE)", "signs": "agree"}, "in_rev-vdW-DF2": {"bonded": "C to 1 Mo and 1 Si (×2); C to 1 Mo", "bonds_to_the_slab_Å": {"C1–Si(s)": [1.87], "C1–Mo(s)": [2.4], "C3–Si(s)": [1.92], "C3–Mo(s)": [2.42], "C4–Mo(s)": [2.51]}, "own_bonds_Å": {"C1–H2": 1.1, "C1–C3": 1.49, "C3–C4": 1.4, "C4–H5": 1.09, "C4–H6": 1.09}, "bader_charge_e": -1.7, "bader_charges_e": {"C1": -0.9, "H2": 0.04, "C3": -0.76, "C4": -0.15, "H5": 0.03, "H6": 0.04}, "work_function_eV": {"clean": 5.07, "with_it": 4.75}, "d_band_centre_of_the_bonded_atoms_when_clean_eV": -0.19, "largest_move_of_a_slab_atom_Å": 0.43, "wavenumbers_cm-1": "216 243 316 349 441 507 672 722 776 878 908 1066 1140 1314 1454 2995 3010 3107", "poses_and_their_eV_above_it_on_the_structures_mesh": [["C to 1 Mo and 1 Si (×2); C to 1 Mo", 0.0], ["C to 1 Mo and 1 Si; C to 1 Mo and 2 Si; C to 1 Si", 0.11], ["C to 1 Mo and 1 Si (×2); C to 1 Si", 0.31]], "structure_Å": "C1 0.00 0.00 0.45; H2 0.65 -0.29 1.29; C3 -0.74 1.28 0.62; C4 -0.22 2.38 1.32; H5 0.75 2.31 1.82; H6 -0.89 3.15 1.71; Mo(s) 1.23 0.00 -1.62; Si(s) -1.00 -1.29 -0.47; Mo(s) -0.12 2.81 -1.15; Si(s) -2.58 1.25 0.06"}, "run_times": ["a search for a fragment's poses with the learned potential PET-MAD (66 atoms): 259 s on 16 vCPUs (AMD EPYC).", "relaxations with a learned potential, and not DFT (66 atoms): 16 s on one shared H100.", "rev-vdW-DF2 relaxation of a slab, 4 runs (60 to 66 atoms): 35 to 232 s each on 16 vCPUs (AMD EPYC, Intel Xeon).", "rev-vdW-DF2 single point on a slab, with a search for lower electronic states, 3 runs (60 to 66 atoms): 17 to 249 s each on 16 vCPUs (AMD EPYC, Intel Xeon).", "r²SCAN+rVV10 single point on a slab, with a search for lower electronic states, 2 runs (60 to 66 atoms): 61 to 328 s each on 16 vCPUs (AMD EPYC, Intel Xeon).", "optB88-vdW single point on a slab, with a search for lower electronic states, 2 runs (60 to 66 atoms): 19 to 101 s each on 16 vCPUs (AMD EPYC, Intel Xeon).", "RPBE single point on a slab, with a search for lower electronic states, 2 runs (60 to 66 atoms): 18 to 34 s each on 16 vCPUs (AMD EPYC, Intel Xeon).", "rev-vdW-DF2 force constants of an adsorbate by finite differences in the DFT code (66 atoms): 277 s on 16 vCPUs (AMD EPYC)."]}